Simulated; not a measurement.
{"property": "core-level binding energies and their shifts (XPS)", "surface": "β-Si₃N₄(0001) with 6.0 NH₂ and 6.0 NH per nm²", "species": "What this step leaves on the surface.", "step": "First ligand exchange, on β-Si₃N₄(0001) with 6.0 NH₂ and 6.0 NH per nm²: SiH₃(NSi₂H₆) binds at N–H and loses H as H₂", "equation": "N–H* + SiH₃(NSi₂H₆) → N–SiH₂(NSi₂H₆)* + H₂", "notation": "A star marks what is bound to the surface. NSi₂H₆ is disilylamido.", "molecules": ["SiH₃(NSi₂H₆), trisilylamine (TSA)", "H₂, hydrogen"], "structure_from": "r²SCAN+rVV10 in our DFT code relaxed it, after a search with a learned potential. In that functional the step's energy is -0.97 eV, where a negative one is downhill. That doesn't show that the step occurs, and the product may have lower forms.", "series": ["Core levels after a step on several surfaces: SiH₃(NSi₂H₆) binds at X–H and loses H as H₂, changing the surface", "Core levels after a step on β-Si₃N₄(0001) with 6.0 NH₂ and 6.0 NH per nm²: a precursor of Si binds at N–H and loses H as H₂, changing the rest of the precursor", "Core levels after a step on β-Si₃N₄(0001) with 6.0 NH₂ and 6.0 NH per nm²: SiH₃(NSi₂H₆) binds at N–H and loses L as HL, changing which ligand L reacts"], "slab": "The slab was cut from the bulk crystal, with five atomic planes. Its lowest layers are held at the bulk's places, and their cut bonds are capped with H. Its top was annealed with the learned potential PET-MAD-S 1.6, and r²SCAN+rVV10 then chose among several forms. Here its cell has 48 Si, 70 N and 52 H in all, on 1.50 nm², which makes 0.67 of the added species per nm². The crystal's own narrow channels run straight through the slab, to its held back.", "definition": "A binding energy is the energy that takes one electron out of that atom's core shell, with the other electrons relaxed and the nuclei held, as in the main line of an X-ray photoelectron spectrum (XPS). It counts from the clean face's vacuum level, with the substrate's own lines held where they are on the clean face, as spectra are aligned in practice. A measured spectrum counts from the sample's Fermi level, and so lies several eV lower, so it's the distances between the lines here, the substrate's included, that compare with one. A shift is this line less the other, so that a positive one is a higher binding energy. Its initial-state part is the change in the depth of the shell's Kohn–Sham level without a hole, and its final-state part is the rest, which is negative where the hole is better screened. Satellites, multiplets and vibrations are left out.", "method": "Plane-wave PAW DFT in VASP 6.6.1, in r²SCAN, HSE06 and PBEsol, all on that one structure, with a cutoff of 450 eV, real-space projectors, Gaussian smearing of 0.05 eV, the Γ point, and the Coulomb kernel cut off across the vacuum. The PAW files are Si_GW, N_GW and H. Each energy is the difference of two self-consistent total energies, with and without the hole (ΔSCF). The hole is spherical and has no spin, and the rest of the core is frozen. The runs have no spin. The electron leaves the slab. Our own classical correction turns the thin slab, with a hole in every cell, into a thick solid with one hole. It treats the hole as a charge in a layered dielectric (after Komsa and Pasquarello, Phys. Rev. Lett. 110, 095505, 2013), whose permittivity is the slab's own answer to a field in r²SCAN. With a hole the bands' fillings are held, with few or no empty bands, so VASP's warnings of too few bands and of their order are expected. The energy is minimised until a step gains under 3 meV, or for at most 16 steps (twice, if those still gain over 30), in PBEsol from the ground state's orbitals, and then in each other functional from the last one's. That aims at the state which grows out of the ground state, though where the hole pulls an empty level down, electrons can drift into it. Charges are Bader's, from critic2, and count the hole's own. They're only a rough guide to a shift, since a hole makes its atom's basin swell, and the border between two atoms of one element moves easily. So a species' gain of Bader electrons overstates what the hole draws from the slab, most of all where its atom is bonded to the surface. A bond here is a distance within about 0.4 Å of the sum of two covalent radii. For H that is 0.3 Å, so a line's fragment may be named without an H that bridges to the surface.", "scale": "The calculation gives only differences, so each functional is made to match one measured line of each element, which no shift depends on: Si 2p3/2 at 107.1 eV in SiH4 gas (our estimate from the 107.3 eV that Ozaki et al., 2016 give for Si 2p, which we take for the doublet's centre); N 1s at 405.52 eV in NH3 gas (as given by Jana and Herbert, 2023).", "known_errors": "Our lab check was on OH, water and small molecules on oxides, half of them on TiO₂. r²SCAN missed 14 measured shifts between two lines of one element in one sample by 0.30 eV on average, or 11% of their mean size (HSE06 by 0.31 eV and PBEsol by 0.29 eV), and by 1.1 at most, and had the right sign in 14 of the 14 of 0.2 eV or more. It missed 4 distances between lines of unlike elements by 0.34 eV on average, or 0.16% (HSE06 by 0.26 eV and PBEsol by 0.53 eV), and by 0.5 at most. That met our own marks. It had no case like this one, with such a species on this sort of substrate, so these values' errors may be larger. On the molecules by which we chose the PAW files, r²SCAN's shifts differed on average from those of all-electron PySCF, whose whole core relaxes, by 0.18 eV for Si (7%; 6 molecules; 0.11 eV in the final-state part alone) and 0.04 eV for N (1%; 8 molecules; 0.02 eV in the final-state part alone). In tests on a few insulators and semiconductors, a line moved by 0.03 eV on average and 0.16 at most with the holes twice as far apart, at the same coverage (21 holes, in PBEsol); by 0.03 eV on average and 0.10 at most with a thicker slab (9 holes, in PBEsol); by 0.01 eV on average and 0.08 at most with a finer k-mesh (15 holes, in PBEsol); by 0.03 eV on average and 0.13 at most with a cutoff of 600 eV and exact projectors (9 holes, in r²SCAN). Between our thin slabs of one compound, the distance of the substrate's own lines from each other varies by up to about 0.4 eV (0.7 in SrTiO₃). No shift of a surface species from a free molecule was checked against measurements, and such a one also has the error of the face's vacuum level. The lines are for this coverage, and include the field of the species in the other cells. In three PBEsol tests outside metals, a quarter of the coverage moved a line by 0.14 to 0.37 eV, or 14 to 27% of the species' change to the vacuum level. A line also depends on its structure: bonds 0.02 Å shorter moved one molecule's Hf 4f by 0.22 eV.", "substrate": {"about": "Its own lines are of a hole on one atom near the clean slab's middle, which is only 4 Å under its outermost atoms, moved by their initial-state shifts to the mean of that element's atoms there.", "binding_energy_eV": {"Si 2p3/2": {"r²SCAN": 104.67, "HSE06": 104.68, "PBEsol": 104.55}, "N 1s": {"r²SCAN": 400.42, "HSE06": 400.44, "PBEsol": 400.55}}, "standard_deviation_of_those_atoms'_levels_in_r²SCAN_eV": {"Si": 0.05, "N": 0.1}, "electronic_permittivity_in_the_slab's_middle_in_r²SCAN": 4.1, "change_of_the_vacuum_level_from_the_clean_face's_in_r²SCAN_eV": 0.36}, "lines": [{"line": "Si 2p3/2", "atom": "Si1", "which_is": "Si in H8NSi3, bonded to 2 H and N, and to N of the surface", "atoms_like_it_with_itself": 1, "bond_lengths_ang": {"H": [1.49, 1.49], "N": [1.75], "surface N": [1.7]}, "height_over_the_clean_face's_outermost_heavy_atom_ang": 1.6, "binding_energy_eV": {"r²SCAN": 105.37, "HSE06": 105.39, "PBEsol": 105.26}, "shifts": [{"from": "the substrate's own line", "eV": {"r²SCAN": 0.7, "HSE06": 0.72, "PBEsol": 0.71}, "initial-state_part_in_r²SCAN_eV": 0.28, "final-state_part_in_r²SCAN_eV": 0.42}, {"from": "free SiH3(NSi2H6)'s Si bonded to 3 H and N", "eV": {"r²SCAN": -1.78, "HSE06": -1.76, "PBEsol": -1.85}, "initial-state_part_in_r²SCAN_eV": -0.6, "final-state_part_in_r²SCAN_eV": -1.18}], "in_r²SCAN": {"bader_charge_without_and_with_the_hole_e": [2.87, 2.43], "species'_gain_of_bader_electrons_with_the_hole": 0.34, "correction_for_the_hole's_images_already_included_eV": 2.36}}, {"line": "N 1s", "atom": "N2", "which_is": "N in H8NSi3, bonded to 3 Si", "atoms_like_it_with_itself": 1, "bond_lengths_ang": {"Si": [1.73, 1.73, 1.75]}, "height_over_the_clean_face's_outermost_heavy_atom_ang": 2.5, "binding_energy_eV": {"r²SCAN": 402.26, "HSE06": 402.27, "PBEsol": 402.35}, "shifts": [{"from": "the substrate's own line", "eV": {"r²SCAN": 1.84, "HSE06": 1.83, "PBEsol": 1.8}, "initial-state_part_in_r²SCAN_eV": 1.31, "final-state_part_in_r²SCAN_eV": 0.53}, {"from": "free SiH3(NSi2H6)'s N bonded to 3 Si", "eV": {"r²SCAN": -1.61, "HSE06": -1.6, "PBEsol": -1.66}, "initial-state_part_in_r²SCAN_eV": -0.62, "final-state_part_in_r²SCAN_eV": -0.99}], "in_r²SCAN": {"bader_charge_without_and_with_the_hole_e": [-2.32, -1.74], "species'_gain_of_bader_electrons_with_the_hole": 0.12, "correction_for_the_hole's_images_already_included_eV": 2.5}}, {"line": "Si 2p3/2", "atom": "Si3", "which_is": "Si in H8NSi3, bonded to 3 H and N", "atoms_like_it_with_itself": 2, "bond_lengths_ang": {"H": [1.48, 1.49, 1.49], "N": [1.73]}, "height_over_the_clean_face's_outermost_heavy_atom_ang": 3.0, "binding_energy_eV": {"r²SCAN": 105.69, "HSE06": 105.7, "PBEsol": 105.59}, "shifts": [{"from": "the substrate's own line", "eV": {"r²SCAN": 1.02, "HSE06": 1.02, "PBEsol": 1.04}, "initial-state_part_in_r²SCAN_eV": 0.33, "final-state_part_in_r²SCAN_eV": 0.69}, {"from": "free SiH3(NSi2H6)'s Si bonded to 3 H and N", "eV": {"r²SCAN": -1.47, "HSE06": -1.45, "PBEsol": -1.52}, "initial-state_part_in_r²SCAN_eV": -0.56, "final-state_part_in_r²SCAN_eV": -0.91}], "in_r²SCAN": {"bader_charge_without_and_with_the_hole_e": [2.74, 2.06], "species'_gain_of_bader_electrons_with_the_hole": 0.1, "range_of_the_like_atoms'_initial-state_shifts_from_this_one_eV": [0.0, 0.1], "correction_for_the_hole's_images_already_included_eV": 2.54}}, {"line": "N 1s", "atom": "N4", "which_is": "surface N bonded to H and Si, and to Si of the species", "atoms_like_it_with_itself": 1, "bond_lengths_ang": {"H": [1.02], "Si": [1.73], "species Si": [1.7]}, "hydrogen_bonds": ["donated to N, 1.98 Å from the H"], "height_over_the_clean_face's_outermost_heavy_atom_ang": 0.0, "binding_energy_eV": {"r²SCAN": 401.46, "HSE06": 401.45, "PBEsol": 401.52}, "shifts": [{"from": "the substrate's own line", "eV": {"r²SCAN": 1.04, "HSE06": 1.01, "PBEsol": 0.97}, "initial-state_part_in_r²SCAN_eV": 0.64, "final-state_part_in_r²SCAN_eV": 0.4}], "in_r²SCAN": {"bader_charge_without_and_with_the_hole_e": [-2.03, -1.6], "correction_for_the_hole's_images_already_included_eV": 2.19}}], "agreement_of_the_functionals": {"shifts_whose_sign_they_agree_on": 7, "shifts_whose_sign_they_disagree_on": 0, "their_mean_span": "0.05 eV, or 4% of the shifts' mean size"}, "clean_face's_top_atoms'_binding_energies_in_r²SCAN_eV": ["N bonded to 2 H and Si, 0.0 Å deep: 402.16", "Si bonded to 4 N, 1.4 Å deep: 104.83", "N bonded to H and 2 Si, 1.5 Å deep: 400.95", "N bonded to 3 Si, 1.2 Å deep: 400.59", "Si bonded to 4 N, 2.9 Å deep: 104.71", "N bonded to 3 Si, 2.9 Å deep: 400.64"], "structure": {"about": "In Å, with z along the outward normal. The atoms with lines are numbered, and the rest of the species and the slab's nearest atoms follow.", "cell_ang": [[13.158, 0.0, 0.0], [-6.579, 11.395, 0.0], [0.0, 0.0, 23.0]], "atoms": ["Si1 0.00 0.00 0.00", "N2 -1.10 0.94 0.97", "Si3 -2.65 0.30 1.40", "N4 -0.54 -0.40 -1.56", "H 1.24 0.83 -0.01", "H 0.28 -1.29 0.69", "Si -0.52 2.36 1.79", "H -2.77 -1.05 0.78", "H -2.78 0.16 2.87", "H -3.76 1.16 0.92", "H -0.04 3.37 0.82", "H -1.66 2.93 2.55", "H 0.59 2.07 2.73", "H -0.71 -1.39 -1.71", "Si -0.98 0.50 -2.97", "H 1.41 2.96 -0.72", "H -1.91 3.03 -0.73", "H 1.73 0.11 -2.35", "H -3.77 -0.39 -1.45", "H 3.60 0.37 -1.39", "N -0.31 2.08 -2.79", "N -2.67 0.71 -3.06", "H 0.47 -2.90 -2.41", "N -0.32 -2.80 -3.05", "H -5.18 -0.89 -0.72", "N -0.56 -0.34 -4.43", "N 1.85 3.24 -1.59", "N -4.75 -0.58 -1.58", "N 2.06 0.75 -3.06", "H -3.02 1.38 -2.37", "H -3.03 -3.47 -1.45", "Si 1.39 2.32 -2.97", "Si 0.16 -1.91 -4.44", "N -2.37 3.36 -1.57", "H 2.83 3.45 -1.46", "H 0.42 4.77 -2.37", "N 4.21 -0.42 -1.56"]}, "run_times": ["the ground state of a slab in VASP, in PBEsol and then r²SCAN and then HSE06, with its answer to a field (170 atoms): 2,081 s on 16 vCPUs (AMD EPYC).", "a core hole of a slab in VASP, in PBEsol and then r²SCAN and then HSE06, 4 runs (170 atoms): 664 to 1,317 s each on 16 vCPUs (AMD EPYC, Intel Xeon)."]}